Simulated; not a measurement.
{"material": "amorphous SiO₂/largely crystalline HfO₂ with an oxide layer of 50% Ga and 50% Sn", "family": "dipole layers between amorphous silica and largely crystalline hafnia", "design": {"dopant": "Sn", "codopant": "Ga", "share": 50}, "added_cations_1e14_per_cm2": {"Ga": 3.63, "Sn": 3.63}, "method": "Learned potentials made this structure. NEP89 quenched the two films, and PET-MAD relaxed them, and then, with every mass set to 25 u, melted the middle of the stack at 5000 K, held it at 3200 K for 4.5 ps, cooled it to 1400 K in 9 ps and then to 100 K, and relaxed it. r²SCAN at 500 eV (PAW, Γ point, dipole correction) then relaxed it for up to 12 steps, towards 0.12 eV/Å. Atoms tagged 0 stayed where the potentials put them, and those tagged 2 moved as one body. The undoped stacks' and crystalline oxides' values were calculated beforehand in the DFT code, with the same PAW files. A threshold shift is the vacuum step of a blank, which is the same stack with a layer of HfO₂, less this stack's.", "check_against_measurements": "This method missed its check: for six elements, differences between mean shifts were 0.32 V off, where 0.25 was allowed and predicting no change gives 0.44. That supports a large change's direction, and not its size. The other quantities are unchecked. No measured shift was compared for Ga. No measured shift was compared for Sn.", "limits": "There is no silicon channel, gate metal or fixed charge, and the layer was put at the interface by hand. The potentials have no explicit long-range electrostatics. PET-MAD's energies favour large dipoles more than r²SCAN's do, so it probably exaggerates differences between layers. The slab's free faces can set its gap. The melt's height is fixed by an assumed volume for each oxide, which the added thickness mostly repeats.", "note": "This is one small glass. Its step scatters from glass to glass by 0.6 to 1.2 V, depending on the layer, so only the mean of many is a prediction. A state's shares are as the DFT code divides it among the atoms, and another division would give other shares.", "zero_of_the_shifts": "The blank only adds HfO₂ to HfO₂, which should shift nothing, yet its vacuum step lies 0.26 ± 0.05 V from that of the stack with no layer, for an unknown cause. So the zero of these shifts is unsure by about that much, and those from the blank were mostly more negative than the measured ones.", "threshold_shift_of_all_cells_V": {"mean": 0.035, "standard_error": 0.071, "cells": 122, "mean_from_the_stack_with_no_layer": 0.296}, "r2SCAN": {"vacuum_step_hafnia_less_silica_eV": -1.423, "slab_gap_eV": 3.147, "highest_filled_state_shares": {"Si": 0.01, "O": 0.96, "Hf": 0.01, "Ga": 0.01, "Sn": 0.02}, "lowest_empty_state_shares": {"Si": 0.02, "O": 0.58, "Hf": 0.06, "Ga": 0.05, "Sn": 0.29}, "threshold_shift_V": 0.175, "largest_force_left_eV_per_angstrom": 0.056, "dopants": {"Ga": {"effective_coordination_number": 4.02, "oxygen_bond_angstrom": 1.86, "share_of_its_oxygens_on_Si": 0.2, "share_of_its_oxygens_on_Hf": 0.73}, "Sn": {"effective_coordination_number": 5.22, "oxygen_bond_angstrom": 2.058, "share_of_its_oxygens_on_Si": 0.11, "share_of_its_oxygens_on_Hf": 0.72}}, "Si_O_Si_bridges": 46, "oxygens_on_one_Si": 4, "O_O_bonds": 0}, "structure_from_the_learned_potentials": {"cell_angstrom": [10.5, 10.5, 29.0], "elements": "Si O O O O O O Si O Si O O Si O Si Si O O O O O O O Si O Si Si Si O Si O O Si O Si O O O Si Si O O O O O O Si Si O O O O O O Si Si O O O O O Si Si O O O O Si O Si O Si Hf O O Hf O O Hf Hf Hf O O Hf O O Hf O O O O O O Hf Hf O O Hf O O O O O O O O Hf O O Hf O O Hf Hf O O Hf O O O O O O Hf O Hf O O O Hf O O O Hf Hf Hf Hf O O O O O Hf Hf O O Ga O O Sn Ga O Sn O Sn O O O Sn Ga O Ga O O O O", "tags": "1110101010101110100110010101011000111110100101100001110011010011010000012111122211122211212122121112111211122212212212112221211112122121212122221111111111111111111111", "positions_angstrom": [[7.447, 4.217, 12.018], [2.597, 10.291, 11.358], [2.52, 2.462, 11.907], [4.388, 4.452, 6.194], [2.515, 7.602, 11.683], [7.135, 4.186, 6.127], [9.742, 9.243, 14.666], [8.097, 5.47, 6.503], [6.945, 2.703, 12.094], [2.338, 1.19, 5.939], [6.451, 1.391, 9.901], [5.652, 2.505, 7.572], [5.652, 7.453, 9.818], [7.088, 6.712, 9.864], [10.144, 5.224, 12.813], [0.326, 8.301, 8.564], [8.242, 8.283, 12.015], [5.387, 7.601, 8.172], [7.51, 8.94, 7.105], [7.227, 0.126, 12.07], [5.402, 6.086, 14.928], [2.685, 3.723, 7.907], [7.8, 0.941, 7.696], [1.616, 3.594, 11.138], [9.202, 10.196, 5.55], [6.338, 1.362, 11.509], [0.176, 9.542, 5.881], [3.288, 6.203, 11.434], [9.549, 5.746, 5.802], [3.316, 1.234, 11.189], [10.054, 6.442, 11.721], [5.148, 8.707, 5.91], [6.307, 1.23, 8.344], [0.181, 9.492, 7.496], [1.797, 8.916, 11.068], [6.231, 5.179, 12.483], [9.609, 8.102, 9.642], [4.455, 6.52, 10.362], [7.347, 5.263, 9.211], [5.132, 10.328, 6.166], [8.646, 4.614, 13.011], [1.743, 5.409, 5.967], [5.978, 4.854, 8.408], [2.43, 4.97, 10.814], [0.517, 6.892, 7.774], [3.421, 1.664, 9.609], [5.107, 5.159, 13.643], [0.481, 6.482, 6.2], [0.49, 7.967, 5.414], [2.345, 2.781, 5.481], [3.814, 0.568, 5.621], [5.839, 8.645, 10.968], [1.638, 8.678, 9.461], [0.404, 3.982, 12.089], [2.765, 4.144, 6.336], [6.256, 7.944, 6.842], [7.822, 4.357, 10.443], [4.956, 3.606, 14.21], [8.501, 5.274, 8.078], [4.779, 1.142, 11.864], [6.557, 0.323, 5.504], [7.849, 10.387, 6.435], [6.831, 9.041, 12.251], [0.313, 8.99, 11.734], [1.267, 0.123, 5.309], [1.152, 2.854, 9.737], [5.297, 0.058, 7.792], [2.272, 2.344, 8.652], [1.971, 1.234, 7.522], [5.749, 4.013, 7.018], [7.004, 6.656, 6.223], [9.636, 7.942, 11.286], [9.932, 2.225, 23.256], [7.046, 0.561, 20.019], [7.008, 3.975, 20.026], [0.315, 5.733, 19.584], [9.726, 9.115, 17.803], [3.534, 3.974, 23.682], [2.092, 7.473, 22.16], [4.683, 5.722, 23.248], [3.041, 4.08, 18.211], [7.055, 7.384, 20.044], [7.006, 9.226, 18.264], [9.93, 5.724, 23.264], [5.932, 5.723, 21.663], [5.974, 0.472, 23.63], [0.612, 2.108, 19.55], [1.844, 3.895, 19.993], [8.783, 7.476, 23.691], [6.925, 5.8, 18.045], [8.786, 0.481, 23.69], [1.769, 0.496, 20.122], [8.784, 3.973, 23.686], [4.681, 9.22, 23.254], [0.637, 9.26, 19.563], [0.682, 9.218, 21.679], [2.715, 1.714, 15.427], [8.896, 3.89, 17.624], [5.166, 0.509, 16.009], [0.725, 3.976, 23.629], [7.212, 2.159, 17.917], [4.517, 3.834, 19.609], [9.802, 0.401, 19.717], [3.21, 9.221, 21.866], [9.844, 3.836, 19.461], [7.798, 10.476, 16.288], [2.954, 7.401, 18.105], [8.462, 2.226, 21.867], [0.726, 0.474, 23.629], [7.348, 7.475, 22.157], [7.41, 4.105, 16.12], [3.534, 7.472, 23.681], [9.933, 9.224, 23.266], [5.632, 5.731, 19.548], [8.461, 9.227, 21.88], [3.206, 5.723, 21.865], [8.365, 0.357, 18.289], [0.689, 2.224, 21.673], [2.3, 9.316, 18.311], [4.643, 2.984, 16.97], [0.68, 5.727, 21.677], [3.213, 2.222, 21.872], [5.975, 3.979, 23.629], [5.89, 2.347, 19.558], [3.535, 0.471, 23.685], [5.56, 9.361, 19.607], [1.712, 5.663, 18.155], [4.608, 0.548, 18.9], [4.512, 7.673, 19.543], [7.348, 0.476, 22.162], [1.817, 7.429, 19.953], [8.46, 5.726, 21.876], [5.974, 7.469, 23.625], [8.267, 7.475, 18.373], [7.345, 3.976, 22.157], [3.355, 0.251, 17.134], [4.681, 2.223, 23.261], [9.79, 7.528, 19.787], [5.935, 2.229, 21.678], [0.032, 3.97, 16.437], [0.724, 7.475, 23.638], [5.935, 9.219, 21.672], [2.096, 3.972, 22.156], [2.098, 0.472, 22.158], [2.571, 4.56, 16.078], [7.266, 1.685, 14.381], [3.591, 3.278, 15.334], [4.346, 8.816, 16.896], [10.166, 1.819, 14.553], [8.788, 0.451, 14.567], [6.656, 5.832, 16.176], [1.321, 7.405, 16.396], [6.311, 2.29, 15.974], [9.468, 5.85, 17.894], [0.81, 1.989, 16.128], [6.319, 8.928, 13.796], [9.791, 1.872, 17.644], [7.363, 7.572, 16.294], [6.167, 9.176, 15.842], [0.994, 5.578, 15.86], [1.33, 10.484, 16.39], [0.296, 8.954, 16.134], [4.244, 5.769, 17.996], [3.772, 5.702, 12.908], [1.996, 2.198, 17.938], [0.334, 5.698, 14.168]]}, "structure_after_r2SCAN": {"cell_angstrom": [10.5, 10.5, 29.0], "elements": "Si O O O O O O Si O Si O O Si O Si Si O O O O O O O Si O Si Si Si O Si O O Si O Si O O O Si Si O O O O O O Si Si O O O O O O Si Si O O O O O Si Si O O O O Si O Si O Si Hf O O Hf O O Hf Hf Hf O O Hf O O Hf O O O O O O Hf Hf O O Hf O O O O O O O O Hf O O Hf O O Hf Hf O O Hf O O O O O O Hf O Hf O O O Hf O O O Hf Hf Hf Hf O O O O O Hf Hf O O Ga O O Sn Ga O Sn O Sn O O O Sn Ga O Ga O O O O", "tags": "1110101010101110100110010101011000111110100101100001110011010011010000012111122211122211212122121112111211122212212212112221211112122121212122221111111111111111111111", "positions_angstrom": [[7.374, 4.104, 11.911], [2.508, 10.326, 11.377], [2.488, 2.531, 11.864], [4.388, 4.452, 6.194], [2.489, 7.6, 11.656], [7.135, 4.186, 6.127], [9.38, 9.008, 14.292], [8.097, 5.47, 6.503], [7.116, 2.541, 12.02], [2.338, 1.19, 5.939], [6.411, 1.289, 9.912], [5.652, 2.505, 7.572], [5.568, 7.357, 9.774], [7.011, 6.634, 9.912], [10.0, 5.203, 12.667], [0.326, 8.301, 8.564], [8.141, 8.147, 11.889], [5.387, 7.601, 8.172], [7.51, 8.94, 7.105], [7.216, -0.033, 12.021], [5.095, 5.863, 14.645], [2.685, 3.723, 7.907], [7.8, 0.941, 7.696], [1.493, 3.586, 11.058], [9.202, 10.196, 5.55], [6.32, 1.268, 11.521], [0.176, 9.542, 5.881], [3.114, 6.152, 11.276], [9.549, 5.746, 5.802], [3.274, 1.252, 11.193], [9.995, 6.371, 11.529], [5.148, 8.707, 5.91], [6.307, 1.23, 8.344], [0.181, 9.492, 7.496], [1.746, 8.923, 11.075], [6.007, 4.889, 12.273], [9.562, 8.125, 9.578], [4.336, 6.441, 10.261], [7.346, 5.234, 9.198], [5.132, 10.328, 6.166], [8.483, 4.676, 12.911], [1.743, 5.409, 5.967], [5.978, 4.854, 8.408], [2.168, 5.008, 10.615], [0.517, 6.892, 7.774], [3.416, 1.676, 9.619], [4.849, 4.896, 13.397], [0.481, 6.482, 6.2], [0.49, 7.967, 5.414], [2.345, 2.781, 5.481], [3.814, 0.568, 5.621], [5.712, 8.591, 10.86], [1.624, 8.682, 9.468], [0.271, 3.913, 12.03], [2.765, 4.144, 6.336], [6.256, 7.944, 6.842], [7.812, 4.253, 10.362], [4.662, 3.348, 13.962], [8.501, 5.274, 8.078], [4.746, 1.122, 11.866], [6.557, 0.323, 5.504], [7.849, 10.387, 6.435], [6.721, 8.872, 12.116], [0.244, 8.934, 11.703], [1.267, 0.123, 5.309], [1.085, 2.776, 9.69], [5.297, 0.058, 7.792], [2.272, 2.344, 8.652], [1.971, 1.234, 7.522], [5.749, 4.013, 7.018], [7.004, 6.656, 6.223], [9.576, 7.895, 11.203], [9.464, 1.968, 22.834], [6.613, 0.279, 19.601], [6.573, 3.716, 19.616], [-0.105, 5.458, 19.163], [9.322, 8.859, 17.442], [3.066, 3.717, 23.261], [1.623, 7.216, 21.739], [4.214, 5.465, 22.827], [2.643, 3.801, 17.795], [6.619, 7.18, 19.631], [6.55, 8.972, 17.804], [9.462, 5.468, 22.843], [5.464, 5.466, 21.242], [5.506, 0.215, 23.208], [0.189, 1.851, 19.13], [1.408, 3.665, 19.569], [8.314, 7.219, 23.27], [6.511, 5.572, 17.672], [8.317, 0.224, 23.269], [1.335, 0.257, 19.705], [8.315, 3.716, 23.264], [4.213, 8.963, 22.833], [0.225, 9.008, 19.142], [0.213, 8.961, 21.258], [2.284, 1.443, 14.981], [8.516, 3.603, 17.204], [4.775, 0.241, 15.715], [0.257, 3.719, 23.207], [6.791, 1.912, 17.518], [4.093, 3.572, 19.202], [9.387, 0.151, 19.316], [2.741, 8.964, 21.445], [9.414, 3.576, 19.05], [7.485, 10.22, 15.923], [2.547, 7.175, 17.689], [7.993, 1.969, 21.445], [0.257, 0.218, 23.208], [6.879, 7.218, 21.736], [7.036, 3.848, 15.735], [3.066, 7.216, 23.26], [9.464, 8.967, 22.845], [5.191, 5.484, 19.143], [7.992, 8.97, 21.458], [2.738, 5.466, 21.444], [7.954, 0.119, 17.898], [0.22, 1.967, 21.252], [1.956, 9.095, 17.984], [4.167, 2.673, 16.606], [0.212, 5.47, 21.256], [2.744, 1.965, 21.451], [5.507, 3.722, 23.208], [5.455, 2.089, 19.158], [3.066, 0.214, 23.264], [5.115, 9.085, 19.189], [1.248, 5.362, 17.665], [4.181, 0.32, 18.536], [4.092, 7.396, 19.188], [6.88, 0.219, 21.741], [1.381, 7.137, 19.507], [7.991, 5.469, 21.455], [5.506, 7.212, 23.204], [7.878, 7.218, 17.995], [6.877, 3.719, 21.736], [2.96, 0.036, 16.793], [4.212, 1.966, 22.84], [9.371, 7.245, 19.397], [5.466, 1.972, 21.257], [-0.341, 3.68, 16.026], [0.256, 7.218, 23.217], [5.467, 8.962, 21.251], [1.628, 3.716, 21.735], [1.629, 0.215, 21.737], [2.233, 4.313, 15.68], [6.755, 1.358, 14.086], [3.151, 3.0, 14.899], [3.98, 8.559, 16.599], [9.712, 1.536, 14.148], [8.334, 0.168, 14.132], [6.406, 5.611, 15.81], [0.989, 7.26, 16.138], [5.851, 2.078, 15.617], [9.065, 5.585, 17.459], [0.387, 1.706, 15.697], [6.123, 8.754, 13.602], [9.377, 1.614, 17.244], [7.1, 7.333, 15.923], [5.843, 8.947, 15.631], [0.656, 5.355, 15.696], [0.914, 10.251, 16.077], [-0.098, 8.727, 15.76], [3.798, 5.516, 17.626], [3.53, 5.449, 12.675], [1.588, 1.936, 17.528], [0.134, 5.737, 14.012]]}, "run_times": ["melt and quench of 2 cells with the learned potential PET-MAD, 64 runs (166 atoms): 2,485 to 5,979 s each on 4 vCPUs (AMD EPYC, Intel Xeon).", "r²SCAN relaxation, 128 runs (166 atoms): 150 to 1,558 s each on 16 vCPUs (AMD EPYC, Intel Xeon).", "HSE06 single point, 4 runs (166 atoms): 434 to 637 s each on 16 vCPUs (AMD EPYC)."]}